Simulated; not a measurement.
{"series": "Guests making the same hops into vacancies of amorphous Ni₅₅W₄₅, in which only the guest changes", "guest": "Au", "host": "amorphous Ni₅₅W₄₅", "what": "One Au atom on a site of Ni or W, hopping into a vacancy of that site's element beside it. A real glass needn't diffuse by vacancies, which can close up, above all when it's warm.", "method": "Plane-wave PAW DFT in our DFT code, in neutral cells at the host's own lattice, with a Gaussian smearing of 0.1 eV and no vibrational terms. r²SCAN relaxed the atoms to about 0.025 eV/Å, and ran climbing-image elastic bands to 0.06, at the one k-point (¼, ¼, ¼) and without the program's default test that a top has only one unstable direction. Its energies are single points with a search for lower electronic states, on a shifted 2×2×2 mesh, with a smooth cutoff centred on 510 eV, and are extrapolated to no smearing. PBEsol and RPBE have the same structures, scaled to the host's volume in that functional, with no relaxation or search of their own, so a very low barrier can come out negative. They start from r²SCAN's state, or for a foreign guest from V to Ni afresh, with a moment on it.", "search": "The learned potential PET-MAD-S 1.6 tried 24 random vacancies, each with up to three of its nearest like atoms. 18 stayed open at both ends of a hop with a barrier, and each took its easiest such hop. r²SCAN ran 12 of them for the host's own atom, and these are among those that it confirmed. So they aren't a fair sample of all its sites, and probably favour that atom over a guest. A guest starts from that atom's band. The potential also relaxed three bowed paths for it, and r²SCAN ran the lowest that went another way, if that was about as low. Other neighbours' hops, and the vacancy's way back round the guest, weren't tried.", "definitions": "The substitution energy is that of exchanging a host atom for the guest, with both elements as reservoirs. It and the binding count from any lower state to which the host relaxed once its atom was put back (host_settled_by_eV). A vacancy's formation energy is against its own element too. The binding is positive where the guest makes the vacancy cheaper to form. The barrier is the path's top over its start. The activation over the host's own atom is the guest's barrier, less that atom's on the same hop and less the binding. An element's reference is its crystal, relaxed in each functional: face-centred cubic Au; face-centred cubic Ni (μB an atom: 0.7 in r²SCAN, 0.6 in PBEsol, 0.7 in RPBE); body-centred cubic W. A rate is (kT/h) exp(−barrier/kT), with that prefactor assumed, for a guest that is already at the start. It ignores the hop back, and so is no rate of diffusion. Neighbours lie within 0.45 Å of the sum of the two covalent radii. Charges and volumes are Bader's, and are null where the program warned of unstable basins at or beside the guest, and for Be, whose charges proved erratic. Moments are Hirshfeld's, and in a host that is otherwise no magnet a small one on the cell alone may be an artefact. atoms_near lists those within 3.6 Å of the guest, by their x, y and z from it in Å. band is at the one k-point, and gives each image's distance of the guest from its start in Å, and its energy in eV. Of the other bands, an unfinished one was usually stopped as too high, so its top is no saddle, and one to no well ends under 0.05 eV below its top. band's_warnings are the program's own codes. estimated_change_at_a_relaxed_volume_eV comes from the pressures and the bulk modulus, and isn't included in any value.", "lab_check": "This missed its check. In 14 cases in glasses of metals alone, changes between guests in the main method's mean activation over the host's own atom were set against those in measured activation energies of diffusion (Hahn et al., 1987; Dörner and Mehrer, 1991; Sharma et al., 1994; Faupel et al., 2003). They were off by a mean of 0.28 eV, or 99% of their measured size, and 3 of the 6 over 0.3 eV had the right sign. No barrier, binding, substitution energy or vacancy's energy was checked by itself.", "known_errors": "Sites differ, and one guest's barriers in one host scatter by a median 60% of their mean. A missed path leaves a barrier too high. Twice as many bowed paths from another seed moved 48 barriers by a mean of 0.000 eV (0.0% of their mean size). Going from the one k-point to the mesh moved 1309 barriers of voids and vacancies by a mean of 0.05 eV (5% of their mean size), and a 3×3×3 mesh then moved 16 voids' barriers by a mean of 0.02 eV (1% of their mean size). VASP's r²SCAN, on the same structures, differed from 23 barriers by a mean of 0.005 eV (0.5% of their mean size). The test of a top's order left 13 voids' barriers unchanged, 12 of them in metallic glasses. Three more, in trial cells of nitrides, gave no comparison, as the repeat found a lower start. No larger cell was tried.", "the_host": {"cells": "3 periodic cells with no surface, chosen from four or five for a low energy and no strong Bragg peak, though so small a cell can be partly ordered or demixed. Learned potentials quenched them from the melt (NEP89, under 1 GPa, at about 2 and 30 K/ps; PET-MAD-S 1.6 at about 60 K/ps). The learned PET-MAD-S 1.6 annealed each briefly and kept whichever of 520 or more local disturbances, swaps of unlike atoms among them, lowered it, and r²SCAN relaxed it to about zero stress. Such a glass can still settle further, and a deposited film can be more porous, less pure or crystalline.", "atoms_in_a_cell": {"Ni": 55, "W": 45}, "in_r²SCAN_without_spin": {"density_g_cm3": 14.75, "one_cell's_rough_bulk_modulus_GPa": 280, "states_at_the_Fermi_level_per_eV_and_atom": 0.85, "mean_Bader_charges_e": {"Ni": -0.38, "W": 0.46}}}, "over_the_hops": {"on_Ni_sites": {"substitution_energy_eV": {"count": 3, "mean": {"r²SCAN": 1.16, "PBEsol": 1.11, "RPBE": 1.12}, "r²SCAN's_range": [0.57, 1.61], "r²SCAN's_standard_error": 0.31, "methods'_agreement_beyond_0.05_eV": {"on_each_member's_sign": {"agree": 3, "disagree": 0}, "on_each_pair's_order": {"agree": 3, "disagree": 0}}}, "binding_to_the_vacancy_eV": {"count": 1, "mean": {"r²SCAN": -0.15, "PBEsol": -0.15, "RPBE": -0.14}, "methods'_agreement_beyond_0.05_eV": {"on_each_member's_sign": {"agree": 1, "disagree": 0}}}, "barrier_eV": {"count": 1, "mean": {"r²SCAN": 1.78, "PBEsol": 1.88, "RPBE": 1.65}, "methods'_agreement_beyond_0.05_eV": {"on_each_member's_sign": {"agree": 1, "disagree": 0}}}, "activation_over_the_host's_own_atom_eV": {"count": 1, "mean": {"r²SCAN": 0.06, "PBEsol": 0.11, "RPBE": 0.03}, "methods'_agreement_beyond_0.05_eV": {"on_each_member's_sign": {"agree": 0, "disagree": 0, "too_close_to_tell": 1}}}}, "on_W_sites": {"substitution_energy_eV": {"count": 1, "mean": {"r²SCAN": 0.81, "PBEsol": 0.67, "RPBE": 0.78}, "methods'_agreement_beyond_0.05_eV": {"on_each_member's_sign": {"agree": 1, "disagree": 0}}}, "binding_to_the_vacancy_eV": {"count": 1, "mean": {"r²SCAN": 0.36, "PBEsol": 0.26, "RPBE": 0.31}, "methods'_agreement_beyond_0.05_eV": {"on_each_member's_sign": {"agree": 1, "disagree": 0}}}, "barrier_eV": {"count": 1, "mean": {"r²SCAN": 0.35, "PBEsol": 0.37, "RPBE": 0.27}, "methods'_agreement_beyond_0.05_eV": {"on_each_member's_sign": {"agree": 1, "disagree": 0}}}, "activation_over_the_host's_own_atom_eV": {"count": 1, "mean": {"r²SCAN": -0.97, "PBEsol": -0.82, "RPBE": -0.94}, "methods'_agreement_beyond_0.05_eV": {"on_each_member's_sign": {"agree": 1, "disagree": 0}}}}}, "hops": [{"hop": 1, "cell": 2, "between_sites_of": "Ni", "no_barrier": "From both sites the guest relaxed to within 1 Å of one place, so it makes no hop between them.", "no_binding": "The guest's places with and without the vacancy are 2.3 Å apart, so the difference between two sites would count as binding.", "doubts": ["At the start, the guest lies over 1 Å from its place in the hop of the host's own atom."], "substitution_energy_eV": {"r²SCAN": 1.3, "PBEsol": 1.23, "RPBE": 1.25}, "barrier_of_the_host's_own_atom_eV": {"r²SCAN": 0.3, "PBEsol": 0.24, "RPBE": 0.23}, "vacancy's_formation_energy_with_no_guest_eV": {"r²SCAN": 2.0, "PBEsol": 2.16, "RPBE": 1.98}, "in_r²SCAN": {"with_no_vacancy": {"distance_from_the_site_Å": 0.1, "neighbours": {"Ni": {"count": 5, "shortest_Å": 2.47, "mean_Å": 2.58}, "W": {"count": 7, "shortest_Å": 2.65, "mean_Å": 2.82}}, "charge_e": -1.01, "volume_Å³": 17.3, "moment_μB": 0.0}, "at_the_start": {"neighbours": {"Ni": {"count": 5, "shortest_Å": 2.54, "mean_Å": 2.64}, "W": {"count": 7, "shortest_Å": 2.69, "mean_Å": 2.86}}, "charge_e": -0.82, "volume_Å³": 18.3, "moment_μB": 0.0, "atoms_near": "Ni -1.78 0.33 -1.78; Ni 1.49 -1.35 -1.57; Ni 0.88 2.21 1.11; Ni -1.57 -1.80 1.22; W 0.38 -0.37 2.63; W -0.86 -2.10 -1.53; W 2.47 1.14 -0.56; Ni -1.26 1.44 2.04; W -1.35 2.47 -0.28; W -2.88 0.33 0.42; W 2.68 -1.12 0.65; W 0.69 -2.93 0.73"}}}, {"hop": 2, "cell": 2, "between_sites_of": "W", "barrier_eV": {"r²SCAN": 0.35, "PBEsol": 0.37, "RPBE": 0.27}, "end_over_start_eV": {"r²SCAN": 0.2, "PBEsol": 0.21, "RPBE": 0.16}, "substitution_energy_eV": {"r²SCAN": 0.81, "PBEsol": 0.67, "RPBE": 0.78}, "binding_to_the_vacancy_eV": {"r²SCAN": 0.36, "PBEsol": 0.26, "RPBE": 0.31}, "activation_over_the_host's_own_atom_eV": {"r²SCAN": -0.97, "PBEsol": -0.82, "RPBE": -0.94}, "barrier_of_the_host's_own_atom_eV": {"r²SCAN": 0.96, "PBEsol": 0.93, "RPBE": 0.91}, "vacancy's_formation_energy_with_no_guest_eV": {"r²SCAN": 1.84, "PBEsol": 1.93, "RPBE": 1.64}, "log10_of_the_hop's_rate_per_s": {"100 °C": {"r²SCAN": 8.2, "PBEsol": 7.9, "RPBE": 9.2, "spread": 1.3}, "400 °C": {"r²SCAN": 10.5, "PBEsol": 10.4, "RPBE": 11.1, "spread": 0.7}}, "in_r²SCAN": {"with_no_vacancy": {"distance_from_the_site_Å": 0.3, "neighbours": {"Ni": {"count": 3, "shortest_Å": 2.58, "mean_Å": 2.6}, "W": {"count": 8, "shortest_Å": 2.78, "mean_Å": 2.87}}, "charge_e": -0.86, "volume_Å³": 18.5, "moment_μB": 0.0}, "at_the_start": {"neighbours": {"Ni": {"count": 5, "shortest_Å": 2.53, "mean_Å": 2.71}, "W": {"count": 6, "shortest_Å": 2.79, "mean_Å": 2.92}}, "charge_e": -0.73, "volume_Å³": 19.8, "moment_μB": 0.0, "atoms_near": "Ni -1.32 -2.16 -0.17; Ni 0.67 2.51 0.22; Ni 0.98 1.33 -2.04; W -2.05 -0.35 1.86; W 0.36 1.01 2.61; W 2.69 0.88 0.13; Ni -1.30 0.71 -2.47; W 0.49 -1.98 -2.05; Ni 1.90 -1.30 1.77; W -2.85 -0.17 -0.64; W -0.21 -2.14 2.44; Ni 2.70 -0.50 -2.02; W 0.86 -3.45 0.22"}, "at_the_top": {"neighbours": {"Ni": {"count": 6, "shortest_Å": 2.52, "mean_Å": 2.76}, "W": {"count": 5, "shortest_Å": 2.67, "mean_Å": 2.88}}, "charge_e": -0.66, "volume_Å³": 19.5, "moment_μB": 0.0, "atoms_near": "Ni 1.79 1.76 0.22; Ni 1.69 0.29 -1.94; Ni -0.70 -0.23 -2.54; W -2.31 -1.19 -0.60; W -1.42 -1.29 1.98; W 1.24 -0.18 2.46; Ni -0.44 -2.80 -0.12; Ni -2.39 1.16 -1.30; Ni -2.74 0.80 1.07; W 0.10 2.19 -2.12; Ni -1.28 2.86 0.00; W 3.13 -0.35 0.42; Ni -1.04 1.03 2.82; Ni 0.39 2.88 1.86"}, "moving_most_across_the_top": "the guest", "at_the_end": {"neighbours": {"Ni": {"count": 8, "shortest_Å": 2.51, "mean_Å": 2.73}, "W": {"count": 4, "shortest_Å": 2.7, "mean_Å": 2.79}}, "charge_e": -0.69, "volume_Å³": 19.0, "moment_μB": 0.0}, "jump_Å": 1.81, "neighbours_left_behind": 5, "other_atoms_that_moved_over_1_Å": [], "band": [[0.0, 0.0], [0.2, 0.05], [0.5, 0.12], [0.8, 0.24], [1.2, 0.32], [1.5, 0.28], [1.8, 0.24]], "moved_with_spin": false, "rise_in_the_cell's_pressure_from_start_to_top_GPa": 0.32, "estimated_change_at_a_relaxed_volume_eV": {"barrier": 0.01}}}, {"hop": 3, "cell": 3, "between_sites_of": "Ni", "doubts": ["Some of these results are doubtful; see the notes after them."], "barrier_eV": {"r²SCAN": 1.78, "PBEsol": 1.88, "RPBE": 1.65}, "end_over_start_eV": {"r²SCAN": 1.79, "PBEsol": 1.9, "RPBE": 1.72}, "substitution_energy_eV": {"r²SCAN": 0.57, "PBEsol": 0.51, "RPBE": 0.6}, "binding_to_the_vacancy_eV": {"r²SCAN": -0.15, "PBEsol": -0.15, "RPBE": -0.14}, "activation_over_the_host's_own_atom_eV": {"r²SCAN": 0.06, "PBEsol": 0.11, "RPBE": 0.03}, "barrier_of_the_host's_own_atom_eV": {"r²SCAN": 1.86, "PBEsol": 1.93, "RPBE": 1.76}, "vacancy's_formation_energy_with_no_guest_eV": {"r²SCAN": 0.44, "PBEsol": 0.55, "RPBE": 0.38}, "log10_of_the_hop's_rate_per_s": {"100 °C": {"r²SCAN": -11.1, "PBEsol": -12.5, "RPBE": -9.4, "spread": 3.1}, "400 °C": {"r²SCAN": -0.1, "PBEsol": -0.9, "RPBE": 0.8, "spread": 1.7}}, "in_r²SCAN": {"with_no_vacancy": {"distance_from_the_site_Å": 0.0, "neighbours": {"Ni": {"count": 7, "shortest_Å": 2.48, "mean_Å": 2.66}, "W": {"count": 7, "shortest_Å": 2.72, "mean_Å": 2.92}}, "charge_e": -0.82, "volume_Å³": 17.4, "moment_μB": 0.0}, "at_the_start": {"neighbours": {"Ni": {"count": 5, "shortest_Å": 2.56, "mean_Å": 2.64}, "W": {"count": 7, "shortest_Å": 2.61, "mean_Å": 2.83}}, "charge_e": -0.93, "volume_Å³": 18.1, "moment_μB": 0.0, "atoms_near": "Ni -1.95 0.77 -1.46; Ni 2.33 0.41 -0.97; Ni 1.15 -1.60 -1.64; W 1.76 1.14 1.55; Ni 0.25 0.60 -2.56; W -2.27 -1.49 0.23; W 0.72 -2.63 0.64; W -2.32 0.84 1.32; W 0.78 2.49 -1.20; W -0.34 -1.19 2.61; Ni -0.51 2.72 0.85; W -1.29 -1.80 -2.22; Ni -0.45 1.35 2.82"}, "at_the_top": {"neighbours": {"Ni": {"count": 5, "shortest_Å": 2.43, "mean_Å": 2.68}, "W": {"count": 5, "shortest_Å": 2.56, "mean_Å": 2.85}}, "charge_e": -0.74, "volume_Å³": 19.3, "moment_μB": 0.0, "atoms_near": "Ni 1.08 0.91 -1.98; W 0.38 2.26 1.14; Ni 2.02 -1.61 -0.24; W -0.85 -2.46 -0.23; Ni -0.31 -1.15 -2.34; Ni 0.16 0.32 2.68; W -1.91 -0.90 1.84; Ni 2.37 0.23 1.88; W 1.16 -2.02 2.11; W 3.04 0.70 -0.45; Ni -1.82 1.70 2.00; W -0.53 2.86 -1.93"}, "moving_most_across_the_top": "the guest", "at_the_end": {"neighbours": {"Ni": {"count": 5, "shortest_Å": 2.44, "mean_Å": 2.61}, "W": {"count": 5, "shortest_Å": 2.57, "mean_Å": 2.76}}, "charge_e": -0.84, "volume_Å³": 19.1, "moment_μB": 0.0}, "jump_Å": 1.99, "neighbours_left_behind": 7, "other_atoms_that_moved_over_1_Å": [], "band": [[0.0, 0.0], [0.1, 0.04], [0.1, 0.08], [0.3, 0.26], [0.7, 0.71], [1.2, 1.52], [1.6, 1.78], [2.0, 1.72]], "moved_with_spin": false, "rise_in_the_cell's_pressure_from_start_to_top_GPa": 1.21, "estimated_change_at_a_relaxed_volume_eV": {"barrier": -0.01}}, "notes_on_the_results": {"doubts": ["The end lies under 0.05 eV below the top, on the band or in the single points, so the guest may fall straight back."]}}, {"hop": 4, "cell": 3, "between_sites_of": "Ni", "no_barrier": "Beside this guest, a host atom (W) moved into the vacancy, so the guest doesn't make this hop.", "no_binding": "The vacancy didn't stay open beside this guest.", "substitution_energy_eV": {"r²SCAN": 1.61, "PBEsol": 1.59, "RPBE": 1.5}, "barrier_of_the_host's_own_atom_eV": {"r²SCAN": 0.22, "PBEsol": 0.19, "RPBE": 0.18}, "vacancy's_formation_energy_with_no_guest_eV": {"r²SCAN": 1.72, "PBEsol": 1.87, "RPBE": 1.65}, "in_r²SCAN": {"with_no_vacancy": {"distance_from_the_site_Å": 0.0, "neighbours": {"Ni": {"count": 7, "shortest_Å": 2.41, "mean_Å": 2.59}, "W": {"count": 4, "shortest_Å": 2.56, "mean_Å": 2.66}}, "charge_e": -0.89, "volume_Å³": 17.0, "moment_μB": 0.0}, "at_the_start": {"neighbours": {"Ni": {"count": 6, "shortest_Å": 2.46, "mean_Å": 2.6}, "W": {"count": 5, "shortest_Å": 2.59, "mean_Å": 2.73}}, "charge_e": -0.93, "volume_Å³": 17.6, "moment_μB": 0.0, "cell's_moment_μB": 1.0, "atoms_near": "Ni -1.70 1.75 -0.35; Ni 1.52 -1.33 -1.56; Ni -1.97 0.04 1.64; W 0.79 0.77 2.34; Ni 1.92 -1.52 0.86; W -0.21 -2.60 0.45; W 0.38 1.17 -2.36; Ni 0.52 2.64 0.19; Ni -2.42 -1.27 -0.27; W -1.09 -1.20 -2.30; W 2.65 1.21 -0.42; Ni -0.61 -1.49 3.04"}}}], "run_times": ["r²SCAN relaxations and elastic bands in our DFT code, for a hop into a vacancy, 4 runs (99 atoms): 25 to 39 s each on one H200.", "searches for lower electronic states, and single points in r²SCAN, PBEsol and RPBE, in our DFT code, 6 runs (99 to 100 atoms): 46 to 142 s each on one H200.", "a search for paths on the learned potential PET-MAD-S 1.6, 4 runs (99 atoms): 118 to 565 s each on 4 vCPUs (AMD EPYC, Intel Xeon).", "r²SCAN relaxations and elastic bands in our DFT code, for a hop into a vacancy, 4 runs (99 atoms): 24 to 35 s each on one H100.", "searches for lower electronic states, and single points in r²SCAN, PBEsol and RPBE, in our DFT code, 9 runs (99 to 100 atoms): 45 to 168 s each on one H100.", "r²SCAN relaxations in our DFT code, of a guest on the host's site, 4 runs (100 atoms): 196 to 218 s each on 8 vCPUs (AMD EPYC 9755).", "r²SCAN relaxation of an element's crystal in our DFT code, 3 runs (1 atoms): 7 to 9 s each on 8 vCPUs (AMD EPYC).", "PBEsol relaxation of an element's crystal in our DFT code, 3 runs (1 atoms): 7 s each on 8 vCPUs (AMD EPYC).", "RPBE relaxation of an element's crystal in our DFT code, 3 runs (1 atoms): 7 to 8 s each on 8 vCPUs (AMD EPYC)."]}